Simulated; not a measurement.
{"formula": "C9H7NO4Zn", "space_group": "C2/c", "property": "point defect", "of": {"defect": "S on O's site", "site": ["O", "8f", 0.2093, 0.01, 0.304]}, "method": {"name": "HSE06 supercell at one k-point, with the atoms held where r²SCAN+rVV10 left them after a search in PBEsol, and corrected for its size", "program": "VASP 6.6.1, with our DFT code for the band gap and the permittivities, and pydefect 0.10.1 for the correction", "known_error": "This sort of defect wasn't checked systematically, but donors' levels deeper than 0.1 eV were 0.3 eV from measured ones on average, and anion vacancies' 0.5 eV; it binds localised holes less deeply than our study in r²SCAN, by up to 2 eV in the widest gaps."}, "notes": ["Charges from +2 to −2 were calculated, in a supercell of 88 atoms whose images lie 8.5 Å apart. There, at one mean-value k-point, away from Γ, VASP relaxed 17 defect structures with PBEsol, and then, with r²SCAN+rVV10, the best at each charge that the defect held. A relaxation stops, often at its first step in the second functional, once it is predicted to gain under 4 meV more in the first or 8 meV in the second, and that gain is counted. One that runs out of steps may have up to 50 meV left. The size correction (after Kumagai and Oba) uses a static permittivity of 4.2 to 5.0 by axis. Of two sites it is on the one that is lowest at a charge of 0, by 0.28 eV in PBEsol. Its other charges were started only there, and on another site its levels may differ.", "An electron that might trap itself beside it wasn't sought.", "The remaining notes are on the crystal's structure and ground state.", "The gap in r²SCAN+rVV10 is typically 20 to 30% too narrow, by our tests."], "caution": "Some of these results are doubtful; see the notes after them.", "structure": {"cell": {"a": 8.498, "b": 13.953, "c": 7.169, "beta": 112.53}, "sites": [["N", "4e", 0, 0.2316, 0.25], ["H", "4e", 0, 0.5061, 0.25], ["H", "8f", 0.1311, 0.2361, 0.8008], ["H", "8f", 0.1512, 0.3185, 0.6243], ["H", "8f", 0.2265, 0.165, 0.118], ["Zn", "4e", 0, 0.0846, 0.25], ["C", "4e", 0, 0.4284, 0.25], ["C", "8f", 0.1385, 0.2787, 0.2503], ["C", "8f", 0.1448, 0.3789, 0.2606], ["C", "8f", 0.1943, 0.0663, 0.7025], ["C", "8f", 0.2208, 0.2805, 0.7653], ["O", "8f", 0.0584, 0.097, 0.5719], ["O", "8f", 0.2093, 0.01, 0.304]], "relaxed_in": "r²SCAN+rVV10", "starting_structure": "a measured one from the Crystallography Open Database"}, "values": {"stable_charges": null, "transition_levels": null}, "ground_state": {"method": "r²SCAN+rVV10", "program": "our DFT code", "energy_above_hull_meV_per_atom": 161, "magnetic_order": "none"}, "notes_on_the_results": {"notes": ["VASP then ran HSE06 on five of the defect's structures and on the perfect cell, with the atoms held. Those are the states that were stable in r²SCAN or might become so, and the hybrid hasn't tested any other charge. The valence-band top is the perfect cell's highest level, moved by r²SCAN's step from its k-point to the true top, and the gap of 4.7 eV is HSE06's by our DFT code.", "Its levels in HSE06 aren't settled, since the study in r²SCAN, with self-interaction taken out, traps a hole on it, and the hybrid binds it less than that study does, and by under 0.6 eV if at all, on a structure from that study.", "Counting from the valence-band top, the study from r²SCAN+rVV10's energies, in the same gap, has (+1/0) at 0.91 eV. That study's energy at a charge of +1 isn't plain r²SCAN's, whose self-interaction tends to spread a carrier. The trapped hole's energy is taken from its orbital, as calculated in the same structure without that carrier.", "These further numbers aren't settled. By HSE06's own states, at +2, +1, 0 and −1, (+2/+1) lies 0.37 eV above the valence-band top, and (+1/0) lies 0.46 eV above the valence-band top."]}, "run_times": {"this_property": ["Our DFT code, r²SCAN single point (44 atoms, 24 k-points): 13 s on 4 vCPUs (AMD EPYC).", "Our DFT code, r²SCAN single point (44 atoms, 120 k-points): 17 s on 16 vCPUs (AMD EPYC).", "Our DFT code, r²SCAN single point with band energies, 2 runs (44 atoms, 24 k-points): 9 s (bands at 38 k-points) and 17 s (bands at 81 k-points) on 16 vCPUs (AMD EPYC).", "Our DFT code, HSE06 single point with band energies (44 atoms, 20 k-points, bands at 2 k-points): 2.2 min on 16 vCPUs (AMD EPYC).", "Our DFT code, r²SCAN single point with band energies (44 atoms, 60 k-points, bands at 4 k-points): 12 s on 16 vCPUs (AMD EPYC).", "Our DFT code, r²SCAN DFPT Γ-point phonons, permittivity and Born charges with their ground state (44 atoms, 24 k-points, further k-points of its own for the field's response): 76 s on 16 vCPUs (AMD EPYC).", "pydefect, finite-size charge corrections, 38 runs: 2 to 8 s each on 4 vCPUs (AMD EPYC), summing to 2.0 min.", "Its runs, timed or not, include those on the perfect crystal, and the semilocal search for the defect's structures."]}}